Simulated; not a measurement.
{"formula": "Cu2AuBr4", "space_group": "P-42m", "property": "relaxed structure and formation energy", "method": {"name": "r²SCAN+rVV10", "program": "dft"}, "notes": ["A learned potential took the relaxation's first steps, and DFT finished it. No distortion of lower symmetry was looked for, except any that an order of spins or orbitals brings, so the crystal may be unstable against one.", "The values with spin–orbit coupling rest on a further run, with no atom moved and the spins started along c. All the others leave it out.", "The hull is built from a list of measured and predicted phases of these elements, in the same method. Most of those were relaxed by a learned potential and then loosely by DFT, which in a few left the potential's cell as it was.", "In our tests the cohesive energies of 22 transition metals missed by 0.4 eV per atom on average, and a compound carries its elements' errors in proportion.", "The states at the Fermi level are averaged over about 0.1 eV.", "The formation energy is relative to fcc Cu, fcc Au and solid Br₂.", "Our list of phases has no other structure of this formula, so none was compared.", "r²SCAN binds monovalent Cu in halides too weakly against divalent Cu and the metal, by 0.3 to 0.5 eV for each Cu atom in our tests against measurement. So it makes the real CuCl, CuBr and CuI unstable, and halides with less Cu too stable.", "Without a U, r²SCAN+rVV10 can turn an insulating oxide or halide with moments into a metal.", "r²SCAN+rVV10 can give a metal moments that are too large, or that the real one lacks, and can choose the wrong order."], "caution": "Some of these results are doubtful; see the notes after them.", "structure": {"cell": {"a": 5.515, "c": 5.918}, "sites": [["Cu", "2e", 0.5, 0, 0], ["Au", "1b", 0.5, 0.5, 0.5], ["Br", "4n", 0.2306, 0.2306, 0.2376]], "relaxed_in": "r²SCAN+rVV10", "before_relaxation": {"source": "a calculated one from the Alexandria database", "space_group": "P-42m", "cell": {"a": 5.653, "c": 6.119}, "sites": [["Cu", "2e", 0.5, 0, 0], ["Au", "1b", 0.5, 0.5, 0.5], ["Br", "4n", 0.2391, 0.2391, 0.2294]]}}, "values": {"formation_energy_eV_per_atom": -0.228, "energy_above_hull_meV_per_atom": 133, "cohesive_energy_eV_per_atom": 2.8, "band_gap_eV": 0.0, "states_at_fermi_level_per_eV_per_atom": 0.78, "unenhanced_sommerfeld_coefficient_mJ_per_K2_per_mol_of_atoms": 1.84, "density_g_per_cm3": 5.94, "volume_Å3_per_atom": 25.71, "magnetic_order": "antiferromagnetic", "kind_of_order_is_decided_in_this_method": false, "net_moment_μB_per_formula_unit": 0.0, "formation_energy_with_spin_orbit_eV_per_atom": -0.219, "band_gap_with_spin_orbit_eV": 0.0, "states_at_fermi_level_with_spin_orbit_per_eV_per_atom": 0.83, "dimensions_of_bonding": 3, "is_polar": false, "nearest_neighbours_Å": {"Cu–Br": 2.41, "Au–Br": 2.61}, "neighbours": {"Cu": "4 Br at 2.41 Å [CuBr₄ tetrahedron, angles 104 to 116°]", "Au": "4 Br at 2.61 Å [AuBr₄ tetrahedron]", "Br": "2 Cu at 2.41 Å and 1 Au at 2.61 Å"}, "shortest_distances_of_other_pairs_Å": {"Cu–Cu": 3.9}, "lowest_mixture_of_other_formulas": [{"formula": "CuBr2", "space_group": "C2/m", "share_of_atoms": 0.857, "formation_energy_eV_per_atom": -0.422, "structure_is_from": "the Materials Project"}, {"formula": "Au", "share_of_atoms": 0.143}], "energy_above_that_mixture_meV_per_atom": 133}, "notes_on_the_results": {"notes": ["Through its 4 Br, Cu shares corners with 4 Cu (Cu–Br–Cu 108°) and 4 Au. Through its 4 Br, Au shares corners with 8 Cu.", "The magnetic order is undecided, since the lowest states are too close to rank with confidence."], "on_the_method": {"known_error": "On compounds with a large volume per atom in our tests, it missed measured formation enthalpies by 0.06 eV per atom and volumes by 1.7% on average. Its competing phases and elements may have used any of our builds. Put on one zero, their energies agreed within 0.13 meV per atom in nine of ten, but about one magnetic run in fifty ended in another state."}}, "run_times": {"relaxation_and_ground_state": ["The learned potential PET-MAD, first guess at the structure, which DFT may not use (7 atoms): 15 s on 4 vCPUs (AMD EPYC).", "r²SCAN+rVV10 single point, 7 runs (7 atoms): from 8 s (150 k-points, light settings) to 20 s (588 k-points) on 4 vCPUs (Intel Xeon), summing to 99 s.", "r²SCAN+rVV10 single point, 9 runs (spin-polarised): from 9 s (14 atoms, 72 k-points, light settings) to 52 s (7 atoms, 588 k-points) on 16 vCPUs (Intel Xeon), summing to 3.0 min.", "r²SCAN+rVV10 relaxation (7 atoms, 192 k-points, spin-polarised, 6 steps): 8 s on 16 vCPUs (AMD EPYC).", "r²SCAN+rVV10 single point with band energies (14 atoms, 294 k-points, bands at 72 k-points, spin-polarised): 49 s on 16 vCPUs (Intel Xeon).", "r²SCAN+rVV10 single point with density of states (14 atoms, 64 k-points, 512-point k-mesh for the density of states, spin-polarised): 43 s on 16 vCPUs (Intel Xeon).", "r²SCAN+rVV10+SOC single point with density of states (14 atoms, 64 k-points, 512-point k-mesh for the density of states): 54 s on 16 vCPUs (Intel Xeon).", "Together these used 97 vCPU-minutes."]}}